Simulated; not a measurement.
{"formula": "Dy9Sb5O5", "space_group": "P4/n", "property": "Bader charges", "method": {"name": "r²SCAN, with Bader's analysis of the density", "program": "our DFT code", "known_error": "In our tests on ten compounds of lanthanides with 4f in the core, our DFT code's charge on the lanthanide was 0.03 to 0.08 e higher than VASP's, and no other element's differed by more."}, "notes": ["Sites are numbered by element in the order of the structure's list, and are given only where an element's atoms differ by 0.05 e or more.", "A Bader charge is not an oxidation state: in a salt it's usually smaller, and in an alloy it also counts how the atoms share the space.", "Our own script averages the atoms' charges, and gives any maximum of the density on a bond between two like atoms of a non-metal or metalloid to those atoms.", "Electrons between the atoms, as in an electride, count as an atom's unless the density has a maximum there.", "The values leave out spin–orbit coupling.", "The remaining notes are on the crystal's structure and ground state.", "Dy is calculated as trivalent, with its 4f electrons held in the core, so their moment and levels are left out. Its PAW file is pslibrary's, regenerated with an added f projector that was set by agreement with VASP.", "The ground state's values with spin–orbit coupling are our DFT code's without it, plus the changes that VASP finds in r²SCAN, since our DFT code can't add it with our PAW files that hold 4f electrons in the core."], "values": {"mean_charges_e": {"Dy": 1.81, "Sb": -1.81, "O": -1.45}, "charges_of_unlike_sites_e": {"Dy1": 1.68, "Dy2": 1.96, "Dy3": 1.69}, "mean_basin_volumes_Å3": {"Dy": 16.7, "Sb": 41.7, "O": 13.5}}, "structure": {"origin_choice": 2, "cell": {"a": 9.821, "c": 8.834}, "sites": [["Dy", "2c", 0.25, 0.25, 0.1725], ["Dy", "8g", 0.0242, 0.1672, 0.5015], ["Dy", "8g", 0.0447, 0.6459, 0.1592], ["Sb", "2c", 0.25, 0.25, 0.8191], ["Sb", "8g", 0.0543, 0.6542, 0.8021], ["O", "2c", 0.25, 0.25, 0.4356], ["O", "8g", 0.0245, 0.6299, 0.4134]], "relaxed_in": "r²SCAN", "starting_structure": "a measured one from the Crystallography Open Database"}, "ground_state": {"method": "r²SCAN", "program": "our DFT code", "energy_above_hull_meV_per_atom": 0, "magnetic_order_without_4f_moments": "none"}, "run_times": {"this_property": ["Our DFT code, r²SCAN single point with Bader charges (38 atoms, 108 k-points): 52 s on 16 vCPUs (AMD EPYC)."]}}